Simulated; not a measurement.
{"material": "amorphous SiO₂/largely crystalline HfO₂ with an oxide layer of 50% V and 50% Y, at 3.6×10¹⁴ cations/cm²", "family": "thinner and thicker dipole layers between amorphous silica and largely crystalline hafnia", "design": {"dopant": "V", "codopant": "Y", "share": 50, "cations": 4}, "added_cations_1e14_per_cm2": {"V": 1.81, "Y": 1.81}, "method": "Learned potentials made this structure. NEP89 quenched the two films, and PET-MAD relaxed them, and then, with every mass set to 25 u, melted the middle of the stack at 5000 K, held it at 3200 K for 4.5 ps, cooled it to 1400 K in 9 ps and then to 100 K, and relaxed it. r²SCAN at 500 eV (PAW, Γ point, dipole correction) then relaxed it for up to 12 steps, towards 0.12 eV/Å. Atoms tagged 0 stayed where the potentials put them, and those tagged 2 moved as one body. The undoped stacks' and crystalline oxides' values were calculated beforehand in the DFT code, with the same PAW files. A threshold shift is the vacuum step of a blank, which is the same stack with a layer of HfO₂, less this stack's. The blank's layer has as many cations as this one. What HSE06 adds to the blank is taken from a blank with eight. No cell was tested for whether bonds still join the silica to the hafnia.", "check_against_measurements": "At this dose the method failed its check. With La, Al and Y, mean shifts from the blank were 0.165 V off, where predicting no shift gives 0.166, though the three came out in the measured order. From the stack with no layer, which wasn't the check's zero, they were 0.05 V off. The measured values were interpolated or scaled from other doses, and the other elements and quantities are unchecked at this one. No measured shift was compared for V. Measured with Y alone, in other stacks: −0.14 V for 0.1 nm of its oxide, and −0.22 V for 0.7 nm (Zheng et al., IEEE Transactions on Electron Devices, 2022).", "limits": "There is no silicon channel, gate metal or fixed charge, and the layer was put at the interface by hand. The potentials have no explicit long-range electrostatics. PET-MAD's energies favour large dipoles more than r²SCAN's do, so it probably exaggerates differences between layers. The slab's free faces can set its gap. The melt's height is fixed by an assumed volume for each oxide, which the added thickness mostly repeats.", "note": "This is one small glass. Its step scatters from glass to glass by 0.6 to 1.2 V, depending on the layer, so only the mean of many is a prediction. A state's shares are as the DFT code divides it among the atoms, and another division would give other shares.", "zero_of_the_shifts": "The blank only adds HfO₂ to HfO₂, which should shift nothing, yet its vacuum step lies 0.21 ± 0.05 V from that of the stack with no layer, for an unknown cause. So the zero of these shifts is unsure by about that much, and those from the blank were mostly more negative than the measured ones. This layer's mean shift is negative from the blank and positive from the stack with no layer, so the calculation doesn't show which way it moves a threshold.", "threshold_shift_of_all_cells_V": {"mean": -0.202, "standard_error": 0.075, "cells": 128, "mean_from_the_stack_with_no_layer": 0.011}, "r2SCAN": {"vacuum_step_hafnia_less_silica_eV": -1.746, "slab_gap_eV": 2.998, "highest_filled_state_shares": {"O": 0.95, "Si": 0.01, "Hf": 0.03, "Y": 0.01, "V": 0.01}, "lowest_empty_state_shares": {"O": 0.23, "Si": 0.0, "Hf": 0.03, "Y": 0.01, "V": 0.73}, "threshold_shift_V": 0.418, "largest_force_left_eV_per_angstrom": 0.115, "dopants": {"V": {"effective_coordination_number": 3.82, "oxygen_bond_angstrom": 1.727, "share_of_its_oxygens_on_Si": 0.22, "share_of_its_oxygens_on_Hf": 0.67}, "Y": {"effective_coordination_number": 5.61, "oxygen_bond_angstrom": 2.305, "share_of_its_oxygens_on_Si": 0.23, "share_of_its_oxygens_on_Hf": 0.85}}, "Si_O_Si_bridges": 45, "oxygens_on_one_Si": 6, "O_O_bonds": 0}, "structure_from_the_learned_potentials": {"cell_angstrom": [10.5, 10.5, 28.0], "elements": "O Si O O Si O O O Si O O O Si Si O O Si O O Si Si Si O O O O O O O Si Si O O Si O Si Si O Si O O O O O O O Si O O Si O Si O Si O Si O O O Si O O O Si O O Si Si O O O O O O Hf O O Hf O Hf O Hf O O Hf O O O O O O Hf O O Hf Hf O O Hf O Hf O O O O O O Hf Hf Hf O Hf O Hf Hf O Hf O O O O Hf O O O Hf Hf O O Hf O O O Hf O O Hf O O O Hf O O O Y O Y O O O O O O V V O", "tags": "111010011110011110000000011011011100110100001000111110100110100100001011222122221211212122112121111122112111112221121122112212211222121112221221111111111111", "positions_angstrom": [[0.654, 8.732, 12.534], [9.906, 9.532, 11.934], [5.999, 6.193, 9.067], [5.727, 4.44, 7.277], [3.031, 7.98, 11.083], [9.86, 3.636, 5.877], [4.069, 10.345, 7.616], [7.455, 8.081, 10.487], [0.523, 1.683, 11.752], [6.83, 3.786, 9.575], [6.784, 7.959, 15.691], [3.89, 1.062, 5.273], [5.192, 7.603, 6.061], [6.148, 1.09, 12.287], [0.768, 4.941, 9.953], [3.25, 5.693, 9.022], [1.671, 6.089, 9.224], [2.062, 2.992, 5.626], [9.553, 6.292, 6.035], [6.739, 4.906, 8.434], [4.602, 10.347, 6.07], [10.162, 10.208, 6.503], [0.714, 2.523, 7.813], [4.682, 3.587, 5.189], [3.867, 2.398, 7.532], [8.712, 8.649, 12.698], [2.048, 1.39, 12.207], [0.279, 1.008, 5.706], [8.708, 2.0, 9.12], [8.504, 8.667, 9.362], [3.622, 2.554, 5.912], [1.742, 7.406, 10.217], [4.605, 1.139, 11.863], [7.193, 8.549, 12.032], [6.201, 0.14, 6.238], [4.479, 6.776, 8.905], [2.791, 5.755, 13.236], [0.619, 1.417, 10.171], [4.22, 1.172, 8.558], [3.201, 1.073, 9.773], [7.399, 4.626, 5.301], [4.439, 8.884, 5.363], [8.222, 4.952, 7.748], [5.248, 6.187, 5.266], [5.824, 1.417, 9.031], [1.017, 6.368, 7.742], [5.783, 4.693, 5.684], [9.318, 7.638, 8.371], [2.054, 4.775, 12.167], [0.559, 4.675, 11.564], [2.972, 9.544, 11.441], [3.195, 0.63, 11.341], [9.981, 0.6, 12.368], [8.778, 4.847, 6.201], [6.641, 10.053, 12.148], [7.301, 9.563, 6.741], [8.658, 9.953, 5.962], [0.009, 3.188, 11.942], [3.33, 7.05, 12.372], [10.303, 7.266, 7.126], [7.114, 1.909, 11.284], [10.142, 0.188, 8.057], [4.367, 7.405, 7.432], [7.151, 2.204, 9.682], [7.586, 9.566, 8.343], [0.325, 8.695, 6.473], [10.347, 1.604, 8.824], [0.586, 2.57, 6.198], [10.034, 5.727, 12.218], [6.732, 8.081, 6.338], [9.573, 9.439, 10.34], [4.305, 7.872, 10.066], [8.798, 9.44, 20.797], [5.298, 6.718, 20.996], [1.799, 8.192, 22.382], [8.675, 5.081, 17.041], [3.54, 1.796, 22.805], [0.045, 0.355, 21.275], [5.291, 4.188, 20.799], [0.045, 5.604, 21.282], [7.154, 2.673, 19.02], [5.3, 8.191, 22.386], [3.609, 5.36, 19.155], [0.086, 2.83, 19.01], [7.046, 0.354, 21.283], [8.338, 7.573, 17.919], [7.044, 1.793, 22.811], [7.015, 5.255, 19.056], [0.048, 9.487, 22.749], [1.796, 6.717, 20.994], [9.612, 7.201, 15.246], [8.814, 3.948, 18.698], [1.795, 1.468, 20.99], [3.562, 0.141, 19.151], [8.792, 2.94, 22.386], [1.801, 9.44, 18.718], [5.59, 7.437, 18.05], [1.696, 2.712, 17.048], [7.325, 1.273, 17.435], [3.93, 4.87, 13.937], [1.792, 2.94, 22.383], [7.051, 9.487, 22.759], [3.247, 8.167, 18.286], [8.888, 2.509, 17.094], [3.548, 7.048, 22.805], [4.746, 10.314, 16.914], [3.557, 2.856, 18.759], [5.408, 3.788, 18.719], [0.104, 1.478, 17.565], [3.764, 6.451, 17.34], [0.044, 1.793, 22.807], [3.546, 5.604, 21.28], [8.797, 6.718, 20.995], [3.414, 1.471, 17.266], [1.806, 4.111, 18.641], [8.795, 1.471, 20.993], [10.443, 7.141, 13.538], [0.1, 0.169, 19.214], [3.55, 9.49, 22.757], [0.049, 7.045, 22.81], [9.065, 0.028, 17.229], [8.996, 9.209, 18.68], [5.303, 9.438, 20.8], [5.296, 1.467, 20.997], [5.214, 4.964, 17.044], [8.799, 8.191, 22.383], [7.045, 5.603, 21.284], [0.017, 5.317, 19.112], [4.321, 7.118, 15.462], [3.545, 0.354, 21.28], [7.036, 4.236, 22.76], [1.802, 9.439, 20.796], [1.748, 0.181, 17.148], [5.292, 2.942, 22.385], [6.988, 10.268, 18.913], [6.915, 0.365, 15.692], [5.107, 9.266, 18.594], [8.786, 4.19, 20.802], [7.05, 7.044, 22.811], [1.792, 4.189, 20.8], [7.056, 6.285, 17.09], [0.038, 4.236, 22.756], [3.541, 4.239, 22.757], [4.92, 9.654, 14.242], [5.231, 3.629, 14.952], [1.946, 5.564, 17.175], [10.376, 6.51, 17.074], [1.634, 6.358, 14.212], [5.559, 2.4, 17.092], [6.522, 5.603, 15.002], [6.077, 1.764, 13.784], [6.295, 7.521, 12.891], [3.92, 1.681, 15.297], [5.848, 7.163, 14.609], [5.287, 0.42, 15.129], [0.289, 8.228, 18.368]]}, "structure_after_r2SCAN": {"cell_angstrom": [10.5, 10.5, 28.0], "elements": "O Si O O Si O O O Si O O O Si Si O O Si O O Si Si Si O O O O O O O Si Si O O Si O Si Si O Si O O O O O O O Si O O Si O Si O Si O Si O O O Si O O O Si O O Si Si O O O O O O Hf O O Hf O Hf O Hf O O Hf O O O O O O Hf O O Hf Hf O O Hf O Hf O O O O O O Hf Hf Hf O Hf O Hf Hf O Hf O O O O Hf O O O Hf Hf O O Hf O O O Hf O O Hf O O O Hf O O O Y O Y O O O O O O V V O", "tags": "111010011110011110000000011011011100110100001000111110100110100100001011222122221211212122112121111122112111112221121122112212211222121112221221111111111111", "positions_angstrom": [[0.638, 8.668, 12.597], [9.92, 9.491, 11.955], [5.995, 6.188, 9.066], [5.727, 4.44, 7.277], [3.044, 7.956, 11.124], [9.86, 3.636, 5.877], [4.069, 10.345, 7.616], [7.517, 7.998, 10.422], [0.557, 1.649, 11.754], [6.826, 3.783, 9.565], [7.224, 7.971, 15.428], [3.89, 1.062, 5.273], [5.192, 7.603, 6.061], [6.246, 1.06, 12.196], [0.836, 4.94, 10.019], [3.251, 5.693, 9.018], [1.681, 6.099, 9.23], [2.062, 2.992, 5.626], [9.553, 6.292, 6.035], [6.739, 4.906, 8.434], [4.602, 10.347, 6.07], [10.162, 10.208, 6.503], [0.714, 2.523, 7.813], [4.682, 3.587, 5.189], [3.867, 2.398, 7.532], [8.701, 8.602, 12.69], [2.083, 1.369, 12.214], [0.279, 1.008, 5.706], [8.72, 2.02, 9.053], [8.532, 8.675, 9.34], [3.622, 2.554, 5.912], [1.756, 7.41, 10.236], [4.66, 1.108, 11.945], [7.218, 8.517, 11.925], [6.201, 0.14, 6.238], [4.479, 6.776, 8.905], [2.827, 5.757, 13.365], [0.618, 1.402, 10.171], [4.22, 1.172, 8.558], [3.257, 1.056, 9.817], [7.399, 4.626, 5.301], [4.439, 8.884, 5.363], [8.222, 4.952, 7.748], [5.248, 6.187, 5.266], [5.832, 1.418, 8.986], [1.017, 6.368, 7.742], [5.783, 4.693, 5.684], [9.318, 7.638, 8.371], [2.067, 4.754, 12.326], [0.622, 4.646, 11.618], [3.003, 9.523, 11.497], [3.253, 0.607, 11.38], [10.028, 0.557, 12.383], [8.778, 4.847, 6.201], [6.701, 10.03, 11.938], [7.301, 9.563, 6.741], [8.658, 9.953, 5.962], [0.058, 3.158, 11.964], [3.288, 7.042, 12.442], [10.303, 7.266, 7.126], [7.176, 1.888, 11.187], [10.142, 0.188, 8.057], [4.367, 7.405, 7.432], [7.164, 2.204, 9.604], [7.586, 9.566, 8.343], [0.325, 8.695, 6.473], [10.347, 1.604, 8.824], [0.586, 2.57, 6.198], [10.078, 5.693, 12.272], [6.732, 8.081, 6.338], [9.59, 9.424, 10.359], [4.313, 7.838, 10.104], [9.554, 9.392, 20.716], [6.055, 6.67, 20.915], [2.556, 8.144, 22.3], [9.391, 5.011, 16.949], [4.297, 1.748, 22.724], [0.801, 0.307, 21.194], [6.048, 4.14, 20.718], [0.802, 5.556, 21.201], [7.878, 2.617, 18.921], [6.057, 8.143, 22.305], [4.374, 5.333, 19.095], [0.814, 2.789, 18.95], [7.803, 0.306, 21.202], [9.06, 7.535, 17.88], [7.8, 1.745, 22.73], [7.767, 5.216, 18.987], [0.805, 9.439, 22.668], [2.553, 6.669, 20.913], [9.572, 6.944, 15.336], [9.518, 3.914, 18.614], [2.551, 1.42, 20.908], [4.299, 0.111, 19.089], [9.549, 2.892, 22.305], [2.537, 9.38, 18.633], [6.376, 7.45, 17.844], [2.436, 2.689, 17.018], [8.031, 1.245, 17.312], [4.012, 4.91, 14.048], [2.549, 2.891, 22.302], [7.808, 9.439, 22.678], [4.038, 8.128, 18.349], [9.618, 2.463, 17.029], [4.304, 6.999, 22.724], [5.576, 10.364, 16.922], [4.317, 2.862, 18.722], [6.187, 3.814, 18.609], [0.837, 1.45, 17.494], [4.517, 6.44, 17.339], [0.801, 1.744, 22.726], [4.302, 5.556, 21.199], [9.554, 6.67, 20.914], [4.153, 1.442, 17.303], [2.539, 4.079, 18.569], [9.552, 1.422, 20.912], [10.394, 7.088, 13.589], [0.84, 0.108, 19.13], [4.307, 9.442, 22.676], [0.806, 6.997, 22.729], [9.786, -0.011, 17.123], [9.743, 9.18, 18.575], [6.06, 9.39, 20.719], [6.053, 1.418, 20.916], [5.954, 5.0, 16.92], [9.556, 8.143, 22.302], [7.802, 5.555, 21.203], [0.754, 5.302, 18.985], [4.704, 7.149, 15.417], [4.302, 0.306, 21.198], [7.792, 4.188, 22.679], [2.559, 9.391, 20.715], [2.504, 0.151, 17.105], [6.049, 2.894, 22.304], [7.756, 10.234, 18.829], [7.616, 0.472, 15.502], [5.878, 9.225, 18.536], [9.543, 4.142, 20.721], [7.806, 6.996, 22.73], [2.549, 4.14, 20.719], [7.896, 6.386, 16.769], [0.794, 4.188, 22.675], [4.298, 4.191, 22.676], [5.471, 9.693, 14.273], [5.552, 3.701, 14.884], [2.701, 5.529, 17.118], [11.123, 6.404, 16.893], [1.622, 6.366, 14.358], [6.273, 2.444, 16.983], [6.879, 5.6, 14.682], [6.412, 1.761, 13.661], [6.27, 7.5, 12.721], [4.514, 1.673, 15.325], [6.155, 7.159, 14.48], [5.937, 0.486, 15.079], [1.044, 8.219, 18.072]]}, "run_times": ["melt and quench of 2 cells with the learned potential PET-MAD, 64 runs (156 atoms): 1,928 to 7,287 s each on 4 vCPUs (AMD EPYC, Intel Xeon).", "r²SCAN relaxation, 128 runs (156 atoms): 80 to 894 s each on 16 vCPUs (AMD EPYC, Intel Xeon).", "HSE06 single point, 4 runs (156 atoms): 507 to 569 s each on 16 vCPUs (AMD EPYC)."]}